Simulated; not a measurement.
{"formula": "BaSr5Ag6", "space_group": "Cmmm", "property": "electric field gradients and quadrupole couplings", "method": {"name": "r²SCAN", "program": "dft", "known_error": "In our tests on 74 crystals, 83 quadrupole couplings of various elements lay typically 10% from the measured ones, and within 25% four times in five, though small ones can be far off."}, "notes": ["The gradients are for atoms at rest. Vzz is the tensor's principal value of largest size. A coupling is the size of eQVzz/h, for the isotope's tabulated quadrupole moment Q (Stone, IAEA, INDC(NDS)-0833, 2021). A site's number counts its element's sites in the structure's order."], "caution": "Some of these results are doubtful; see the notes after them.", "structure": {"cell": {"a": 5.575, "b": 16.707, "c": 7.814}, "sites": [["Ba", "2a", 0, 0, 0], ["Sr", "2d", 0, 0, 0.5], ["Sr", "4i", 0, 0.3326, 0], ["Sr", "4j", 0, 0.3333, 0.5], ["Ag", "4l", 0, 0.5, 0.2607], ["Ag", "8n", 0, 0.1704, 0.256]], "relaxed_in": "r²SCAN", "starting_structure": "a calculated one from the Alexandria database"}, "values": {"sites": {"Ba": {"Vzz_1e21_V_per_m2": -0.54, "asymmetry": 0.55, "Vzz_axis": "along a", "isotope": "137Ba", "quadrupole_coupling_size_MHz": 3.09, "highest_NQR_line_MHz": 1.62}, "Sr1": {"Vzz_1e21_V_per_m2": 2.52, "asymmetry": 0.09, "isotope": "87Sr", "quadrupole_coupling_size_MHz": 18.6, "highest_NQR_line_MHz": 3.09}, "Sr2": {"Vzz_1e21_V_per_m2": -1.04, "asymmetry": 0.33, "isotope": "87Sr", "quadrupole_coupling_size_MHz": 7.64, "highest_NQR_line_MHz": 1.26}, "Sr3": {"Vzz_1e21_V_per_m2": 0.32, "asymmetry": 0.31, "isotope": "87Sr", "quadrupole_coupling_size_MHz": 2.36, "highest_NQR_line_MHz": 0.391}, "Ag1": {"Vzz_1e21_V_per_m2": -1.94, "asymmetry": 0.91}, "Ag2": {"Vzz_1e21_V_per_m2": 1.93, "asymmetry": 0.13}}}, "ground_state": {"method": "r²SCAN", "program": "dft", "energy_above_hull_meV_per_atom": 59, "magnetic_order": "none"}, "notes_on_the_results": {"notes": ["At Ba, a coarser mesh of k-points changes the gradient by 24%.", "At Sr1, Sr2, Sr3, Ag1 and Ag2, a coarser mesh of k-points may change the gradient by up to a quarter, or by 0.04 × 10²¹ V/m² where it is small.", "Where the asymmetry is near 1, Vzz's sign and axis say little."]}, "run_times": {"this_property": ["r²SCAN single point with electric field gradients, 2 runs (12 atoms): 13 s (270 k-points) and 22 s (540 k-points) on 16 vCPUs (AMD EPYC)."]}}